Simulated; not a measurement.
{"material": "amorphous Hf₀.₇Nd₀.₃O₁.₈₅ on 4H-SiC", "family": "amorphous insulators on GaN and silicon carbide", "design": {"channel": "4H-SiC", "host": "Hf", "guest": "Nd", "share": 0.3, "nitrogen": 0}, "what": "one periodic stack of partly crystallised Hf₀.₇Nd₀.₃O₁.₈₅ and 4H-SiC(0001), with two interfaces", "formula": "Hf23Nd10C120H24O73Si120", "method": "Quenched from the melt with the learned potential PET-MAD, and partly relaxed in r²SCAN (our DFT code) with the channel's inner planes held. The barriers use this stack's line-up, HSE06 edges for the channel, and dielectric-dependent PBE0 edges for the vibrating glass. The channel is two mirrored halves, whose backs are capped with hydrogen and face each other across a gap.", "check_against_measurements": {"summary": "Barriers for holes were compared with 18 photoemission values from three groups, mostly of simple oxides on GaN. A change of insulator within one group's values was 0.63 eV off, against 1.03 eV for predicting no change, but among the metal oxides alone it was hardly better than predicting no change. Barriers for electrons failed the same check (1.6 eV off, no better than no change), and oxynitrides, the interface's own dipole and the other properties are unchecked.", "properties": {"barrier for holes": {"bar": "missed, with an error in a change of 0.63 eV, where 0.5 was allowed and predicting no change gives 1.03", "least_change_taken_as_resolved": "0.65 eV"}}, "failed": {"barrier for electrons": "an error in a change of 1.63 eV, against a bar of 0.50 and 1.60 for predicting no change"}}, "known_limit": "Against 12 measured cases on GaN and SiC, ten of this method's conduction edges were within about 0.8 eV, as often high as low. MgO's was about 3 eV too low, and that of an oxide of Al and Ti 1.5 eV too high. So a change in the barrier for electrons between insulators was no better than predicting none. Where our DFT code holds a lanthanide's 4f shell in the core, it uses pslibrary's PAW files with an added f projector. That projector was set by agreement with VASP, so a repeat in VASP isn't wholly independent.", "caveats": ["The learned potential treated Nd as La. DFT has Nd with its 4f shell in the core, so the edges leave out any 4f levels.", "By our own rule, a cell is partly crystallised if its cations' strongest Bragg peak is over half a perfect crystal's. Glassy ones have 0.15 to 0.4 of it, and some lie between.", "The hybrid's gaps of these glasses can miss those of real films by about 2 eV either way. Silica's is 9.9 eV against a measured 8.9 (Afanas'ev and Stesmans, 2000), and MgO's barriers on GaN are 2.3 eV for holes and 0.1 for electrons, against a measured 1.2 and 2.8 (Supardan and colleagues, 2019)."], "against_photoemission": "This very pair wasn't compared. In the check's HfO₂ on 4H-SiC, the insulator's conduction edge over the channel's valence edge is 0.23 eV above one group's measured value, and the barrier for holes is 0.57 eV above one group's measured value. This design may miss by another amount.", "quench_ps": 13.8, "partly_crystallised": true, "strongest_bragg_peak_of_the_cations": 0.507, "barriers_ev": {"electrons": 0.421, "holes": 2.286}, "r2scan_gap_at_one_k_point_ev": 1.984, "largest_force_left_ev_angstrom": 0.106, "structure_from_learned_potential": {"lattice_angstrom": [[9.228, 5.328, 0.0], [-9.228, 5.328, 0.0], [0.0, 0.0, 44.734]], "sites_fractional": [["Si", 1.0, 0.503, 0.605], ["Si", 0.168, 0.8424, 0.6134], ["Si", 0.9993, 0.0047, 0.6125], ["Si", 0.1649, 0.3332, 0.6112], ["Si", 0.3334, 0.6663, 0.6133], ["Si", 0.3362, 0.1716, 0.6137], ["Si", 0.4983, 0.5022, 0.6137], ["Si", 0.6673, 0.8393, 0.6146], ["Si", 0.5001, 0.0042, 0.6123], ["Si", 0.6635, 0.3351, 0.6136], ["Si", 0.8385, 0.6789, 0.6167], ["Si", 0.8295, 0.1718, 0.6119], ["C", 0.1681, 0.672, 0.5997], ["C", 0.3331, 0.0037, 0.5985], ["C", 0.1674, 0.1685, 0.5986], ["C", 0.3326, 0.5015, 0.5984], ["C", 0.4985, 0.8338, 0.5992], ["C", 0.5005, 0.3382, 0.5986], ["C", 0.6683, 0.67, 0.6009], ["C", 0.8326, 0.0047, 0.5988], ["C", 0.665, 0.1715, 0.5979], ["C", 0.8332, 0.506, 0.6009], ["C", 0.0003, 0.8373, 0.599], ["C", 0.9998, 0.3362, 0.5974], ["Si", 0.1678, 0.6684, 0.5559], ["Si", 0.3331, 0.0011, 0.5566], ["Si", 0.1672, 0.1666, 0.5565], ["Si", 0.3341, 0.5004, 0.5564], ["Si", 0.5002, 0.8332, 0.5569], ["Si", 0.4996, 0.3338, 0.5567], ["Si", 0.6673, 0.6675, 0.5576], ["Si", 0.8326, 0.0001, 0.5567], ["Si", 0.6656, 0.1671, 0.5563], ["Si", 0.8324, 0.5013, 0.5564], ["Si", 0.9996, 0.8341, 0.5568], ["Si", 0.9999, 0.3332, 0.5552], ["C", 0.1667, 0.5, 0.5424], ["C", 0.3333, 0.8333, 0.5424], ["C", 0.1667, 1.0, 0.5424], ["C", 0.3333, 0.3333, 0.5424], ["C", 0.5, 0.6667, 0.5424], ["C", 0.5, 0.1667, 0.5424], ["C", 0.6667, 0.5, 0.5424], ["C", 0.8333, 0.8333, 0.5424], ["C", 0.6667, 1.0, 0.5424], ["C", 0.8333, 0.3333, 0.5424], ["C", 0.0, 0.6667, 0.5424], ["C", 0.0, 0.1667, 0.5424], ["Si", 0.1667, 0.5, 0.5], ["Si", 0.3333, 0.8333, 0.5], ["Si", 0.1667, 1.0, 0.5], ["Si", 0.3333, 0.3333, 0.5], ["Si", 0.5, 0.6667, 0.5], ["Si", 0.5, 0.1667, 0.5], ["Si", 0.6667, 0.5, 0.5], ["Si", 0.8333, 0.8333, 0.5], ["Si", 0.6667, 1.0, 0.5], ["Si", 0.8333, 0.3333, 0.5], ["Si", 0.0, 0.6667, 0.5], ["Si", 0.0, 0.1667, 0.5], ["C", 0.1667, 0.6667, 0.4859], ["C", 0.3333, 0.0, 0.4859], ["C", 0.1667, 0.1667, 0.4859], ["C", 0.3333, 0.5, 0.4859], ["C", 0.5, 0.8333, 0.4859], ["C", 0.5, 0.3333, 0.4859], ["C", 0.6667, 0.6667, 0.4859], ["C", 0.8333, 0.0, 0.4859], ["C", 0.6667, 0.1667, 0.4859], ["C", 0.8333, 0.5, 0.4859], ["C", 0.0, 0.8333, 0.4859], ["C", 0.0, 0.3333, 0.4859], ["Si", 0.1667, 0.6667, 0.4437], ["Si", 0.3333, 0.0, 0.4437], ["Si", 0.1667, 0.1667, 0.4437], ["Si", 0.3333, 0.5, 0.4437], ["Si", 0.5, 0.8333, 0.4437], ["Si", 0.5, 0.3333, 0.4437], ["Si", 0.6667, 0.6667, 0.4437], ["Si", 0.8333, 0.0, 0.4437], ["Si", 0.6667, 0.1667, 0.4437], ["Si", 0.8333, 0.5, 0.4437], ["Si", 0.0, 0.8333, 0.4437], ["Si", 0.0, 0.3333, 0.4437], ["C", 1.0, 0.5, 0.4298], ["C", 0.1667, 0.8333, 0.4298], ["C", 0.0, 0.0, 0.4298], ["C", 0.1667, 0.3333, 0.4298], ["C", 0.3333, 0.6667, 0.4298], ["C", 0.3333, 0.1667, 0.4298], ["C", 0.5, 0.5, 0.4298], ["C", 0.6667, 0.8333, 0.4298], ["C", 0.5, 1.0, 0.4298], ["C", 0.6667, 0.3333, 0.4298], ["C", 0.8333, 0.6667, 0.4298], ["C", 0.8333, 0.1667, 0.4298], ["Si", 1.0, 0.5, 0.3875], ["Si", 0.1667, 0.8333, 0.3875], ["Si", 0.0, 0.0, 0.3875], ["Si", 0.1667, 0.3333, 0.3875], ["Si", 0.3333, 0.6667, 0.3875], ["Si", 0.3333, 0.1667, 0.3875], ["Si", 0.5, 0.5, 0.3875], ["Si", 0.6667, 0.8333, 0.3875], ["Si", 0.5, 1.0, 0.3875], ["Si", 0.6667, 0.3333, 0.3875], ["Si", 0.8333, 0.6667, 0.3875], ["Si", 0.8333, 0.1667, 0.3875], ["C", 0.1667, 0.6667, 0.3734], ["C", 0.3333, 0.0, 0.3734], ["C", 0.1667, 0.1667, 0.3734], ["C", 0.3333, 0.5, 0.3734], ["C", 0.5, 0.8333, 0.3734], ["C", 0.5, 0.3333, 0.3734], ["C", 0.6667, 0.6667, 0.3734], ["C", 0.8333, 0.0, 0.3734], ["C", 0.6667, 0.1667, 0.3734], ["C", 0.8333, 0.5, 0.3734], ["C", 0.0, 0.8333, 0.3734], ["C", 0.0, 0.3333, 0.3734], ["H", 0.1667, 0.6667, 0.3494], ["H", 0.3333, 0.0, 0.3494], ["H", 0.1667, 0.1667, 0.3494], ["H", 0.3333, 0.5, 0.3494], ["H", 0.5, 0.8333, 0.3494], ["H", 0.5, 0.3333, 0.3494], ["H", 0.6667, 0.6667, 0.3494], ["H", 0.8333, 0.0, 0.3494], ["H", 0.6667, 0.1667, 0.3494], ["H", 0.8333, 0.5, 0.3494], ["H", 0.0, 0.8333, 0.3494], ["H", 0.0, 0.3333, 0.3494], ["Si", 0.0003, 0.5011, 0.998], ["Si", 0.1654, 0.833, 0.0016], ["Si", 0.002, 0.0008, 0.0003], ["Si", 0.1697, 0.3424, 0.9989], ["Si", 0.3374, 0.673, 0.0017], ["Si", 0.334, 0.1615, 0.0004], ["Si", 0.4993, 0.4955, 0.9996], ["Si", 0.6678, 0.8354, 0.9999], ["Si", 0.5014, 0.9987, 0.0001], ["Si", 0.6685, 0.3328, 0.9985], ["Si", 0.8317, 0.6663, 0.9998], ["Si", 0.8358, 0.1683, 0.9984], ["C", 0.1648, 0.6658, 0.0141], ["C", 0.3332, 0.9972, 0.0149], ["C", 0.1692, 0.1711, 0.0126], ["C", 0.3364, 0.5028, 0.0138], ["C", 0.5033, 0.8362, 0.0151], ["C", 0.501, 0.3304, 0.0136], ["C", 0.6652, 0.6648, 0.0135], ["C", 0.8358, 0.0019, 0.0137], ["C", 0.6681, 0.1673, 0.0129], ["C", 0.8338, 0.5, 0.0127], ["C", 0.9985, 0.8326, 0.0144], ["C", 0.0012, 0.3364, 0.0133], ["Si", 0.1657, 0.666, 0.0563], ["Si", 0.3335, 0.9995, 0.0567], ["Si", 0.167, 0.1679, 0.0558], ["Si", 0.3339, 0.5002, 0.0562], ["Si", 0.5009, 0.8342, 0.0567], ["Si", 0.5004, 0.3328, 0.0561], ["Si", 0.6663, 0.6662, 0.056], ["Si", 0.8337, 0.0006, 0.056], ["Si", 0.6671, 0.1669, 0.0557], ["Si", 0.8335, 0.4997, 0.0557], ["Si", 0.9993, 0.833, 0.0565], ["Si", 0.0002, 0.334, 0.0557], ["C", 0.1667, 0.5, 0.0702], ["C", 0.3333, 0.8333, 0.0702], ["C", 0.1667, 1.0, 0.0702], ["C", 0.3333, 0.3333, 0.0702], ["C", 0.5, 0.6667, 0.0702], ["C", 0.5, 0.1667, 0.0702], ["C", 0.6667, 0.5, 0.0702], ["C", 0.8333, 0.8333, 0.0702], ["C", 0.6667, 1.0, 0.0702], ["C", 0.8333, 0.3333, 0.0702], ["C", 0.0, 0.6667, 0.0702], ["C", 0.0, 0.1667, 0.0702], ["Si", 0.1667, 0.5, 0.1126], ["Si", 0.3333, 0.8333, 0.1126], ["Si", 0.1667, 1.0, 0.1126], ["Si", 0.3333, 0.3333, 0.1126], ["Si", 0.5, 0.6667, 0.1126], ["Si", 0.5, 0.1667, 0.1126], ["Si", 0.6667, 0.5, 0.1126], ["Si", 0.8333, 0.8333, 0.1126], ["Si", 0.6667, 1.0, 0.1126], ["Si", 0.8333, 0.3333, 0.1126], ["Si", 0.0, 0.6667, 0.1126], ["Si", 0.0, 0.1667, 0.1126], ["C", 0.1667, 0.6667, 0.1267], ["C", 0.3333, 0.0, 0.1267], ["C", 0.1667, 0.1667, 0.1267], ["C", 0.3333, 0.5, 0.1267], ["C", 0.5, 0.8333, 0.1267], ["C", 0.5, 0.3333, 0.1267], ["C", 0.6667, 0.6667, 0.1267], ["C", 0.8333, 0.0, 0.1267], ["C", 0.6667, 0.1667, 0.1267], ["C", 0.8333, 0.5, 0.1267], ["C", 0.0, 0.8333, 0.1267], ["C", 0.0, 0.3333, 0.1267], ["Si", 0.1667, 0.6667, 0.1689], ["Si", 0.3333, 0.0, 0.1689], ["Si", 0.1667, 0.1667, 0.1689], ["Si", 0.3333, 0.5, 0.1689], ["Si", 0.5, 0.8333, 0.1689], ["Si", 0.5, 0.3333, 0.1689], ["Si", 0.6667, 0.6667, 0.1689], ["Si", 0.8333, 0.0, 0.1689], ["Si", 0.6667, 0.1667, 0.1689], ["Si", 0.8333, 0.5, 0.1689], ["Si", 0.0, 0.8333, 0.1689], ["Si", 0.0, 0.3333, 0.1689], ["C", 1.0, 0.5, 0.1828], ["C", 0.1667, 0.8333, 0.1828], ["C", 0.0, 0.0, 0.1828], ["C", 0.1667, 0.3333, 0.1828], ["C", 0.3333, 0.6667, 0.1828], ["C", 0.3333, 0.1667, 0.1828], ["C", 0.5, 0.5, 0.1828], ["C", 0.6667, 0.8333, 0.1828], ["C", 0.5, 1.0, 0.1828], ["C", 0.6667, 0.3333, 0.1828], ["C", 0.8333, 0.6667, 0.1828], ["C", 0.8333, 0.1667, 0.1828], ["Si", 1.0, 0.5, 0.2251], ["Si", 0.1667, 0.8333, 0.2251], ["Si", 0.0, 0.0, 0.2251], ["Si", 0.1667, 0.3333, 0.2251], ["Si", 0.3333, 0.6667, 0.2251], ["Si", 0.3333, 0.1667, 0.2251], ["Si", 0.5, 0.5, 0.2251], ["Si", 0.6667, 0.8333, 0.2251], ["Si", 0.5, 1.0, 0.2251], ["Si", 0.6667, 0.3333, 0.2251], ["Si", 0.8333, 0.6667, 0.2251], ["Si", 0.8333, 0.1667, 0.2251], ["C", 0.1667, 0.6667, 0.2392], ["C", 0.3333, 0.0, 0.2392], ["C", 0.1667, 0.1667, 0.2392], ["C", 0.3333, 0.5, 0.2392], ["C", 0.5, 0.8333, 0.2392], ["C", 0.5, 0.3333, 0.2392], ["C", 0.6667, 0.6667, 0.2392], ["C", 0.8333, 0.0, 0.2392], ["C", 0.6667, 0.1667, 0.2392], ["C", 0.8333, 0.5, 0.2392], ["C", 0.0, 0.8333, 0.2392], ["C", 0.0, 0.3333, 0.2392], ["H", 0.1667, 0.6667, 0.2632], ["H", 0.3333, 0.0, 0.2632], ["H", 0.1667, 0.1667, 0.2632], ["H", 0.3333, 0.5, 0.2632], ["H", 0.5, 0.8333, 0.2632], ["H", 0.5, 0.3333, 0.2632], ["H", 0.6667, 0.6667, 0.2632], ["H", 0.8333, 0.0, 0.2632], ["H", 0.6667, 0.1667, 0.2632], ["H", 0.8333, 0.5, 0.2632], ["H", 0.0, 0.8333, 0.2632], ["H", 0.0, 0.3333, 0.2632], ["O", 0.3558, 0.2284, 0.7567], ["O", 0.3331, 0.6843, 0.9659], ["O", 0.3815, 0.6673, 0.7994], ["Hf", 0.2104, 0.2305, 0.7302], ["O", 0.7646, 0.3279, 0.8336], ["O", 0.1519, 0.3301, 0.6474], ["O", 0.9875, 0.8285, 0.8508], ["O", 0.3401, 0.1436, 0.9639], ["O", 0.249, 0.4475, 0.7612], ["O", 0.2566, 0.7481, 0.9106], ["O", 0.8288, 0.2635, 0.7216], ["Hf", 0.0394, 0.8846, 0.6804], ["O", 0.5929, 0.212, 0.7751], ["O", 0.799, 0.1208, 0.842], ["Nd", 0.6197, 0.4801, 0.8455], ["O", 0.7844, 0.5531, 0.8004], ["Hf", 0.9584, 0.3221, 0.8638], ["Hf", 0.0602, 0.9023, 0.8088], ["O", 0.352, 0.1835, 0.6498], ["O", 0.7186, 0.0266, 0.7686], ["O", 0.3186, 0.6486, 0.6501], ["O", 0.8779, 0.9198, 0.8024], ["Hf", 0.1171, 0.7439, 0.8743], ["O", 0.846, 0.1759, 0.9624], ["Nd", 0.8948, 0.1084, 0.685], ["Nd", 0.3853, 0.8645, 0.6847], ["O", 0.6378, 0.9625, 0.7088], ["O", 0.0689, 0.4194, 0.9032], ["O", 0.4579, 0.4077, 0.8], ["Hf", 0.1495, 0.7876, 0.7517], ["O", 0.0012, 0.5046, 0.9602], ["O", 0.9983, 0.1413, 0.7478], ["Hf", 0.4171, 0.668, 0.7518], ["O", 0.7948, 0.2852, 0.8968], ["O", 0.3901, 0.5865, 0.9124], ["Nd", 0.5806, 0.1085, 0.87], ["O", 0.6485, 0.4724, 0.7079], ["O", 0.4596, 0.2288, 0.843], ["Hf", 0.327, 0.8288, 0.8148], ["O", 0.8964, 0.3349, 0.7825], ["Hf", 0.4313, 0.6735, 0.8727], ["O", 0.2582, 0.9221, 0.847], ["Nd", 0.6355, 0.6799, 0.9287], ["O", 0.2763, 0.6995, 0.8517], ["Nd", 0.0022, 0.169, 0.9297], ["O", 0.2943, 0.2747, 0.9114], ["Hf", 0.2914, 0.4687, 0.6766], ["O", 0.52, 0.008, 0.8182], ["O", 0.1209, 0.3551, 0.7068], ["Nd", 0.2319, 0.1313, 0.8705], ["O", 0.5711, 0.8875, 0.8782], ["O", 0.837, 0.1939, 0.6473], ["Hf", 0.4613, 0.3021, 0.9338], ["O", 0.4947, 0.4745, 0.9628], ["O", 0.2705, 0.9586, 0.7859], ["Hf", 0.8247, 0.4395, 0.9263], ["O", 0.6716, 0.8461, 0.6508], ["O", 0.1688, 0.8484, 0.65], ["O", 0.3633, 0.8214, 0.7508], ["O", 0.37, 0.3629, 0.701], ["Hf", 0.51, 0.2957, 0.6809], ["Hf", 0.2086, 0.5486, 0.9344], ["Hf", 0.7233, 0.155, 0.8028], ["O", 0.6278, 0.717, 0.7518], ["O", 0.3773, 0.4824, 0.8499], ["O", 0.0111, 0.9946, 0.9636], ["O", 0.8564, 0.7046, 0.6535], ["O", 0.1403, 0.0771, 0.7011], ["O", 0.4448, 0.1194, 0.9104], ["Hf", 0.0161, 0.3718, 0.7446], ["O", 0.0007, 0.8511, 0.7627], ["Hf", 0.9344, 0.5039, 0.811], ["O", 0.8703, 0.8696, 0.7099], ["Hf", 0.3917, 0.1748, 0.798], ["O", 0.5, 0.0063, 0.6479], ["O", 0.0, 0.0044, 0.6491], ["Hf", 0.9894, 0.829, 0.9348], ["O", 0.481, 0.4985, 0.6509], ["O", 0.1591, 0.9268, 0.9062], ["O", 0.1883, 0.1198, 0.8153], ["O", 0.0901, 0.3987, 0.826], ["Hf", 0.6369, 0.1103, 0.7341], ["Hf", 0.3325, 0.9368, 0.935], ["O", 0.6724, 0.3404, 0.9611], ["O", 0.1017, 0.7134, 0.8015], ["Hf", 0.288, 0.4544, 0.8102], ["Nd", 0.6568, 0.6913, 0.6888], ["O", 0.8333, 0.6701, 0.9625], ["O", 0.6593, 0.3444, 0.6496], ["O", 0.0584, 0.5736, 0.7469], ["O", 0.1732, 0.369, 0.962], ["O", 0.9844, 0.5467, 0.8554], ["O", 0.501, 0.1392, 0.7074], ["O", 0.6299, 0.6784, 0.8703], ["O", 0.4891, 0.9877, 0.9637], ["Nd", 0.8148, 0.9196, 0.8592], ["Nd", 0.6276, 0.4616, 0.7579], ["O", 0.0143, 0.1679, 0.8758], ["O", 0.6659, 0.8347, 0.9641], ["O", 0.3981, 0.6421, 0.707], ["O", 0.6446, 0.4419, 0.9091], ["O", 0.1599, 0.8391, 0.9641], ["Hf", 0.8452, 0.9244, 0.7576], ["O", 0.8708, 0.8889, 0.9113], ["O", 0.1527, 0.8252, 0.7088], ["O", 0.9498, 0.6462, 0.9097]]}, "structure_after_r2scan": {"lattice_angstrom": [[9.228, 5.328, 0.0], [-9.228, 5.328, 0.0], [0.0, 0.0, 44.734]], "sites_fractional": [["Si", 0.9991, 0.5008, 0.6053], ["Si", 0.1675, 0.8397, 0.6134], ["Si", 0.999, 0.0028, 0.6131], ["Si", 0.1639, 0.3318, 0.611], ["Si", 0.3318, 0.664, 0.6137], ["Si", 0.3354, 0.1696, 0.6137], ["Si", 0.4972, 0.5004, 0.6139], ["Si", 0.6675, 0.8374, 0.6153], ["Si", 0.4988, 0.0012, 0.6132], ["Si", 0.663, 0.3327, 0.6138], ["Si", 0.8364, 0.6752, 0.6165], ["Si", 0.8292, 0.1693, 0.6124], ["C", 0.1672, 0.6698, 0.5995], ["C", 0.3328, 0.002, 0.5987], ["C", 0.1665, 0.1667, 0.5987], ["C", 0.332, 0.5, 0.5985], ["C", 0.4984, 0.8321, 0.5998], ["C", 0.5, 0.3367, 0.5988], ["C", 0.6671, 0.6682, 0.601], ["C", 0.8324, 0.0025, 0.5991], ["C", 0.6642, 0.1687, 0.5984], ["C", 0.8323, 0.5038, 0.6008], ["C", 0.9995, 0.8354, 0.5993], ["C", 0.9984, 0.3343, 0.5974], ["Si", 0.1676, 0.6679, 0.5559], ["Si", 0.3331, 0.0008, 0.5568], ["Si", 0.1671, 0.1661, 0.5566], ["Si", 0.3342, 0.5003, 0.5565], ["Si", 0.5002, 0.8327, 0.5572], ["Si", 0.4996, 0.3335, 0.5568], ["Si", 0.6671, 0.6672, 0.5577], ["Si", 0.8325, 0.9997, 0.5569], ["Si", 0.6653, 0.1664, 0.5566], ["Si", 0.8323, 0.5008, 0.5564], ["Si", 0.9995, 0.834, 0.557], ["Si", 0.9995, 0.3328, 0.5552], ["C", 0.1667, 0.5, 0.5424], ["C", 0.3333, 0.8333, 0.5424], ["C", 0.1667, 1.0, 0.5424], ["C", 0.3333, 0.3333, 0.5424], ["C", 0.5, 0.6667, 0.5424], ["C", 0.5, 0.1667, 0.5424], ["C", 0.6667, 0.5, 0.5424], ["C", 0.8333, 0.8333, 0.5424], ["C", 0.6667, 1.0, 0.5424], ["C", 0.8333, 0.3333, 0.5424], ["C", 0.0, 0.6667, 0.5424], ["C", 0.0, 0.1667, 0.5424], ["Si", 0.1667, 0.5, 0.5], ["Si", 0.3333, 0.8333, 0.5], ["Si", 0.1667, 1.0, 0.5], ["Si", 0.3333, 0.3333, 0.5], ["Si", 0.5, 0.6667, 0.5], ["Si", 0.5, 0.1667, 0.5], ["Si", 0.6667, 0.5, 0.5], ["Si", 0.8333, 0.8333, 0.5], ["Si", 0.6667, 1.0, 0.5], ["Si", 0.8333, 0.3333, 0.5], ["Si", 0.0, 0.6667, 0.5], ["Si", 0.0, 0.1667, 0.5], ["C", 0.1667, 0.6667, 0.4859], ["C", 0.3333, 0.0, 0.4859], ["C", 0.1667, 0.1667, 0.4859], ["C", 0.3333, 0.5, 0.4859], ["C", 0.5, 0.8333, 0.4859], ["C", 0.5, 0.3333, 0.4859], ["C", 0.6667, 0.6667, 0.4859], ["C", 0.8333, 0.0, 0.4859], ["C", 0.6667, 0.1667, 0.4859], ["C", 0.8333, 0.5, 0.4859], ["C", 0.0, 0.8333, 0.4859], ["C", 0.0, 0.3333, 0.4859], ["Si", 0.1667, 0.6667, 0.4437], ["Si", 0.3333, 0.0, 0.4437], ["Si", 0.1667, 0.1667, 0.4437], ["Si", 0.3333, 0.5, 0.4437], ["Si", 0.5, 0.8333, 0.4437], ["Si", 0.5, 0.3333, 0.4437], ["Si", 0.6667, 0.6667, 0.4437], ["Si", 0.8333, 0.0, 0.4437], ["Si", 0.6667, 0.1667, 0.4437], ["Si", 0.8333, 0.5, 0.4437], ["Si", 0.0, 0.8333, 0.4437], ["Si", 0.0, 0.3333, 0.4437], ["C", 1.0, 0.5, 0.4298], ["C", 0.1667, 0.8333, 0.4298], ["C", 0.0, 0.0, 0.4298], ["C", 0.1667, 0.3333, 0.4298], ["C", 0.3333, 0.6667, 0.4298], ["C", 0.3333, 0.1667, 0.4298], ["C", 0.5, 0.5, 0.4298], ["C", 0.6667, 0.8333, 0.4298], ["C", 0.5, 1.0, 0.4298], ["C", 0.6667, 0.3333, 0.4298], ["C", 0.8333, 0.6667, 0.4298], ["C", 0.8333, 0.1667, 0.4298], ["Si", 1.0, 0.5, 0.3875], ["Si", 0.1667, 0.8333, 0.3875], ["Si", 0.0, 0.0, 0.3875], ["Si", 0.1667, 0.3333, 0.3875], ["Si", 0.3333, 0.6667, 0.3875], ["Si", 0.3333, 0.1667, 0.3875], ["Si", 0.5, 0.5, 0.3875], ["Si", 0.6667, 0.8333, 0.3875], ["Si", 0.5, 1.0, 0.3875], ["Si", 0.6667, 0.3333, 0.3875], ["Si", 0.8333, 0.6667, 0.3875], ["Si", 0.8333, 0.1667, 0.3875], ["C", 0.1667, 0.6667, 0.3734], ["C", 0.3333, 0.0, 0.3734], ["C", 0.1667, 0.1667, 0.3734], ["C", 0.3333, 0.5, 0.3734], ["C", 0.5, 0.8333, 0.3734], ["C", 0.5, 0.3333, 0.3734], ["C", 0.6667, 0.6667, 0.3734], ["C", 0.8333, 0.0, 0.3734], ["C", 0.6667, 0.1667, 0.3734], ["C", 0.8333, 0.5, 0.3734], ["C", 0.0, 0.8333, 0.3734], ["C", 0.0, 0.3333, 0.3734], ["H", 0.1667, 0.6667, 0.3494], ["H", 0.3333, 0.0, 0.3494], ["H", 0.1667, 0.1667, 0.3494], ["H", 0.3333, 0.5, 0.3494], ["H", 0.5, 0.8333, 0.3494], ["H", 0.5, 0.3333, 0.3494], ["H", 0.6667, 0.6667, 0.3494], ["H", 0.8333, 0.0, 0.3494], ["H", 0.6667, 0.1667, 0.3494], ["H", 0.8333, 0.5, 0.3494], ["H", 0.0, 0.8333, 0.3494], ["H", 0.0, 0.3333, 0.3494], ["Si", 1.0, 0.4981, 0.998], ["Si", 0.1658, 0.8313, 0.0016], ["Si", 0.0013, 0.998, 0.0002], ["Si", 0.1687, 0.3379, 0.9991], ["Si", 0.3358, 0.6704, 0.0015], ["Si", 0.3341, 0.1598, 0.0006], ["Si", 0.4989, 0.4926, 0.999], ["Si", 0.6653, 0.8304, 0.999], ["Si", 0.5007, 0.9963, 0.0004], ["Si", 0.6678, 0.3299, 0.9985], ["Si", 0.8305, 0.6635, 0.9997], ["Si", 0.8359, 0.1652, 0.9977], ["C", 0.1643, 0.6639, 0.014], ["C", 0.3329, 0.9956, 0.015], ["C", 0.1685, 0.168, 0.0127], ["C", 0.336, 0.5006, 0.0134], ["C", 0.5024, 0.8332, 0.0149], ["C", 0.5008, 0.3287, 0.0136], ["C", 0.6645, 0.6619, 0.0133], ["C", 0.8342, 0.9983, 0.0131], ["C", 0.6685, 0.1651, 0.0127], ["C", 0.8336, 0.4979, 0.0126], ["C", 0.9983, 0.8303, 0.0141], ["C", 0.0006, 0.3333, 0.0131], ["Si", 0.1655, 0.6657, 0.0563], ["Si", 0.3334, 0.9991, 0.0567], ["Si", 0.1668, 0.1674, 0.0558], ["Si", 0.334, 0.5, 0.056], ["Si", 0.5008, 0.8335, 0.0565], ["Si", 0.5005, 0.3326, 0.056], ["Si", 0.666, 0.6656, 0.0558], ["Si", 0.8332, 0.9998, 0.0556], ["Si", 0.6672, 0.1664, 0.0555], ["Si", 0.8334, 0.4993, 0.0556], ["Si", 0.9991, 0.8325, 0.0564], ["Si", 1.0, 0.3334, 0.0556], ["C", 0.1667, 0.5, 0.0702], ["C", 0.3333, 0.8333, 0.0702], ["C", 0.1667, 1.0, 0.0702], ["C", 0.3333, 0.3333, 0.0702], ["C", 0.5, 0.6667, 0.0702], ["C", 0.5, 0.1667, 0.0702], ["C", 0.6667, 0.5, 0.0702], ["C", 0.8333, 0.8333, 0.0702], ["C", 0.6667, 1.0, 0.0702], ["C", 0.8333, 0.3333, 0.0702], ["C", 0.0, 0.6667, 0.0702], ["C", 0.0, 0.1667, 0.0702], ["Si", 0.1667, 0.5, 0.1126], ["Si", 0.3333, 0.8333, 0.1126], ["Si", 0.1667, 1.0, 0.1126], ["Si", 0.3333, 0.3333, 0.1126], ["Si", 0.5, 0.6667, 0.1126], ["Si", 0.5, 0.1667, 0.1126], ["Si", 0.6667, 0.5, 0.1126], ["Si", 0.8333, 0.8333, 0.1126], ["Si", 0.6667, 1.0, 0.1126], ["Si", 0.8333, 0.3333, 0.1126], ["Si", 0.0, 0.6667, 0.1126], ["Si", 0.0, 0.1667, 0.1126], ["C", 0.1667, 0.6667, 0.1267], ["C", 0.3333, 0.0, 0.1267], ["C", 0.1667, 0.1667, 0.1267], ["C", 0.3333, 0.5, 0.1267], ["C", 0.5, 0.8333, 0.1267], ["C", 0.5, 0.3333, 0.1267], ["C", 0.6667, 0.6667, 0.1267], ["C", 0.8333, 0.0, 0.1267], ["C", 0.6667, 0.1667, 0.1267], ["C", 0.8333, 0.5, 0.1267], ["C", 0.0, 0.8333, 0.1267], ["C", 0.0, 0.3333, 0.1267], ["Si", 0.1667, 0.6667, 0.1689], ["Si", 0.3333, 0.0, 0.1689], ["Si", 0.1667, 0.1667, 0.1689], ["Si", 0.3333, 0.5, 0.1689], ["Si", 0.5, 0.8333, 0.1689], ["Si", 0.5, 0.3333, 0.1689], ["Si", 0.6667, 0.6667, 0.1689], ["Si", 0.8333, 0.0, 0.1689], ["Si", 0.6667, 0.1667, 0.1689], ["Si", 0.8333, 0.5, 0.1689], ["Si", 0.0, 0.8333, 0.1689], ["Si", 0.0, 0.3333, 0.1689], ["C", 1.0, 0.5, 0.1828], ["C", 0.1667, 0.8333, 0.1828], ["C", 0.0, 0.0, 0.1828], ["C", 0.1667, 0.3333, 0.1828], ["C", 0.3333, 0.6667, 0.1828], ["C", 0.3333, 0.1667, 0.1828], ["C", 0.5, 0.5, 0.1828], ["C", 0.6667, 0.8333, 0.1828], ["C", 0.5, 1.0, 0.1828], ["C", 0.6667, 0.3333, 0.1828], ["C", 0.8333, 0.6667, 0.1828], ["C", 0.8333, 0.1667, 0.1828], ["Si", 1.0, 0.5, 0.2251], ["Si", 0.1667, 0.8333, 0.2251], ["Si", 0.0, 0.0, 0.2251], ["Si", 0.1667, 0.3333, 0.2251], ["Si", 0.3333, 0.6667, 0.2251], ["Si", 0.3333, 0.1667, 0.2251], ["Si", 0.5, 0.5, 0.2251], ["Si", 0.6667, 0.8333, 0.2251], ["Si", 0.5, 1.0, 0.2251], ["Si", 0.6667, 0.3333, 0.2251], ["Si", 0.8333, 0.6667, 0.2251], ["Si", 0.8333, 0.1667, 0.2251], ["C", 0.1667, 0.6667, 0.2392], ["C", 0.3333, 0.0, 0.2392], ["C", 0.1667, 0.1667, 0.2392], ["C", 0.3333, 0.5, 0.2392], ["C", 0.5, 0.8333, 0.2392], ["C", 0.5, 0.3333, 0.2392], ["C", 0.6667, 0.6667, 0.2392], ["C", 0.8333, 0.0, 0.2392], ["C", 0.6667, 0.1667, 0.2392], ["C", 0.8333, 0.5, 0.2392], ["C", 0.0, 0.8333, 0.2392], ["C", 0.0, 0.3333, 0.2392], ["H", 0.1667, 0.6667, 0.2632], ["H", 0.3333, 0.0, 0.2632], ["H", 0.1667, 0.1667, 0.2632], ["H", 0.3333, 0.5, 0.2632], ["H", 0.5, 0.8333, 0.2632], ["H", 0.5, 0.3333, 0.2632], ["H", 0.6667, 0.6667, 0.2632], ["H", 0.8333, 0.0, 0.2632], ["H", 0.6667, 0.1667, 0.2632], ["H", 0.8333, 0.5, 0.2632], ["H", 0.0, 0.8333, 0.2632], ["H", 0.0, 0.3333, 0.2632], ["O", 0.3503, 0.215, 0.7579], ["O", 0.3269, 0.6809, 0.9654], ["O", 0.3764, 0.6619, 0.7984], ["Hf", 0.2053, 0.2144, 0.73], ["O", 0.7487, 0.3141, 0.8329], ["O", 0.1509, 0.3286, 0.647], ["O", 0.9883, 0.8255, 0.8518], ["O", 0.3411, 0.1432, 0.9642], ["O", 0.2495, 0.4387, 0.7611], ["O", 0.2546, 0.7335, 0.9101], ["O", 0.8214, 0.2414, 0.7219], ["Hf", 0.034, 0.8707, 0.68], ["O", 0.5924, 0.2053, 0.7739], ["O", 0.7961, 0.1112, 0.8415], ["Nd", 0.6068, 0.4683, 0.8447], ["O", 0.7747, 0.5427, 0.8008], ["Hf", 0.9609, 0.306, 0.8645], ["Hf", 0.051, 0.8856, 0.8086], ["O", 0.3494, 0.1804, 0.6498], ["O", 0.7101, 0.0097, 0.7689], ["O", 0.3156, 0.6452, 0.6506], ["O", 0.8692, 0.9021, 0.803], ["Hf", 0.1131, 0.7279, 0.8751], ["O", 0.85, 0.1721, 0.9616], ["Nd", 0.8737, 0.0827, 0.6849], ["Nd", 0.3773, 0.8486, 0.6845], ["O", 0.6297, 0.9448, 0.7083], ["O", 0.0715, 0.4017, 0.9035], ["O", 0.4518, 0.3918, 0.801], ["Hf", 0.1458, 0.7733, 0.751], ["O", 0.0013, 0.4989, 0.9601], ["O", 0.9932, 0.1257, 0.7483], ["Hf", 0.4138, 0.659, 0.751], ["O", 0.7937, 0.277, 0.8958], ["O", 0.3964, 0.5824, 0.9133], ["Nd", 0.5826, 0.1084, 0.869], ["O", 0.6383, 0.461, 0.7085], ["O", 0.4505, 0.2168, 0.8449], ["Hf", 0.3207, 0.8168, 0.816], ["O", 0.8961, 0.3241, 0.7833], ["Hf", 0.4334, 0.6689, 0.8734], ["O", 0.2563, 0.9077, 0.8485], ["Nd", 0.6391, 0.6669, 0.9284], ["O", 0.2708, 0.6828, 0.852], ["Nd", 0.0081, 0.1612, 0.9299], ["O", 0.2841, 0.2553, 0.9111], ["Hf", 0.2884, 0.4571, 0.6767], ["O", 0.5093, 0.0092, 0.8175], ["O", 0.1157, 0.3388, 0.7069], ["Nd", 0.223, 0.1043, 0.8706], ["O", 0.5695, 0.8837, 0.8752], ["O", 0.8371, 0.1873, 0.6478], ["Hf", 0.4556, 0.2906, 0.9329], ["O", 0.4958, 0.4694, 0.962], ["O", 0.2641, 0.9413, 0.7858], ["Hf", 0.8212, 0.4278, 0.9266], ["O", 0.6752, 0.843, 0.6517], ["O", 0.1675, 0.8411, 0.65], ["O", 0.362, 0.8141, 0.7472], ["O", 0.3615, 0.3443, 0.7004], ["Hf", 0.5077, 0.283, 0.681], ["Hf", 0.2092, 0.5363, 0.9349], ["Hf", 0.7187, 0.1436, 0.8025], ["O", 0.6211, 0.6988, 0.7516], ["O", 0.3855, 0.4869, 0.8485], ["O", 0.0128, 0.9918, 0.9633], ["O", 0.8505, 0.6957, 0.6536], ["O", 0.137, 0.0578, 0.7024], ["O", 0.4442, 0.1077, 0.91], ["Hf", 0.0095, 0.3555, 0.7441], ["O", 0.9957, 0.8372, 0.7624], ["Hf", 0.9219, 0.4897, 0.8117], ["O", 0.863, 0.8571, 0.7095], ["Hf", 0.3874, 0.156, 0.7991], ["O", 0.4958, 0.0001, 0.6489], ["O", 0.998, 0.9992, 0.6499], ["Hf", 0.9896, 0.8227, 0.9353], ["O", 0.4808, 0.4971, 0.6513], ["O", 0.1589, 0.9144, 0.9065], ["O", 0.1843, 0.1003, 0.8161], ["O", 0.0906, 0.3826, 0.827], ["Hf", 0.6262, 0.0907, 0.734], ["Hf", 0.3333, 0.9228, 0.9347], ["O", 0.672, 0.3346, 0.9611], ["O", 0.0956, 0.6982, 0.8021], ["Hf", 0.2864, 0.4478, 0.8097], ["Nd", 0.6519, 0.6785, 0.6889], ["O", 0.8309, 0.6653, 0.9622], ["O", 0.6584, 0.3407, 0.6499], ["O", 0.0578, 0.5595, 0.7467], ["O", 0.173, 0.359, 0.9619], ["O", 0.9788, 0.5325, 0.8555], ["O", 0.4941, 0.1226, 0.7071], ["O", 0.6322, 0.6716, 0.8716], ["O", 0.4869, 0.9843, 0.9641], ["Nd", 0.8129, 0.9101, 0.86], ["Nd", 0.6106, 0.4415, 0.7588], ["O", 0.0093, 0.1473, 0.8763], ["O", 0.6577, 0.8206, 0.9633], ["O", 0.4002, 0.6317, 0.7062], ["O", 0.6429, 0.4347, 0.9089], ["O", 0.1615, 0.8367, 0.964], ["Hf", 0.8403, 0.9083, 0.7579], ["O", 0.8697, 0.8799, 0.9114], ["O", 0.1459, 0.8061, 0.7081], ["O", 0.9499, 0.6353, 0.9105]]}, "definitions": "The barrier for holes is the channel's valence edge less the insulator's, and that for electrons is the insulator's conduction edge less the channel's. By our own rule, the glass's valence edge passes over one filled level for every 20 anions, which in oxides usually puts it 0.2 to 0.7 eV under the highest, and with nitrogen can put it further. Its conduction edge passes over up to as many empty levels that are spread over fewer than ten atoms.", "run_times": ["r²SCAN and HSE06 on the channel's crystal in our DFT code (8 atoms): 8 s on 16 vCPUs (Intel Xeon).", "melt, quench and vibrations of the glass with PET-MAD, 6 runs (97 atoms): 1,496 to 2,676 s each on 4 vCPUs (AMD EPYC).", "r²SCAN relaxation of the glass in our DFT code, 6 runs (97 atoms): 206 to 702 s each on 16 vCPUs (AMD EPYC, Intel Xeon).", "levels of the glass in our DFT code, once with HSE06 and twice with dielectric-dependent PBE0, 6 runs (97 atoms): 371 to 950 s each on 16 vCPUs (AMD EPYC, Intel Xeon).", "melt and quench of the insulator on the channel with PET-MAD, 10 runs (274 atoms): 667 to 1,677 s each on 16 vCPUs (AMD EPYC, Intel Xeon).", "r²SCAN relaxation of the stack in our DFT code, 10 runs (370 atoms): 301 to 1,087 s each on 16 vCPUs (AMD EPYC, Intel Xeon)."]}